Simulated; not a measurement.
{"formula": "Ca2IrZn6", "space_group": "P-3m1", "property": "Mössbauer parameters", "of": {"nucleus": "193Ir"}, "method": {"name": "r²SCAN", "program": "dft", "known_error": "These runs use's own PAW data, which differ from the ground state's."}, "notes": ["Spin–orbit coupling is left out, which can move the gradients at and beside Ir. In our tests it moved some heavy elements' by next to nothing, and Bi's in Bi₂Se₃ by over half."], "structure": {"cell": {"a": 5.593, "c": 5.892}, "sites": [["Ca", "2d", "1/3", "2/3", 0.1368], ["Ir", "1a", 0, 0, 0], ["Zn", "6i", 0.1739, 0.8261, 0.6689]], "relaxed_in": "r²SCAN", "starting_structure": "a calculated one from the Alexandria database"}, "values": {"sites": {"Ir": {"isomer_shift_mm_per_s": 0.15, "quadrupole_splitting_mm_per_s": -0.12, "Vzz_1e21_V_per_m2": -0.8, "asymmetry": 0, "Vzz_axis": "along c"}}}, "ground_state": {"method": "r²SCAN", "program": "dft", "energy_above_hull_meV_per_atom": 22, "magnetic_order": "none"}, "notes_on_the_results": {"notes": ["The parameters are for atoms at rest. Velocities are for the γ ray of 73 keV. The splitting has the sign of eQVzz, for the ground level's tabulated quadrupole moment Q of +751 mb (Stone, IAEA, INDC(NDS)-0833, 2021).", "At Ir, a coarser mesh of k-points changes the quadrupole splitting by 0.02 mm/s.", "By Löwdin's projections in the DFT code, Ir's d orbitals hold 8.50 electrons, and dxy + dx²−y² − (dxz + dyz)/2 − dz² is +0.03, with z along the axis of Vzz. These counts move charge from anions to cations, so they compare only between sites with like neighbours, and to about 0.03 electron. A positive imbalance makes Vzz more positive, but uneven p orbitals, which aren't counted, often outweigh it.", "The isomer shift is against Ir metal, from the density at the nucleus by a straight line that is fitted to the measured shifts of 7 sites. So few sites make the known error itself unsure, and five of them are complex ions, which we calculated in salts of our own choice."]}, "run_times": {"this_property": ["r²SCAN single point with electric field gradients (9 atoms, 3,150 k-points): 68 s on 4 vCPUs (Intel Xeon).", "r²SCAN single point with electric field gradients on a coarser k-mesh as a check (9 atoms, 1,617 k-points): 35 s on 4 vCPUs (Intel Xeon).", "r²SCAN single point (9 atoms, 675 k-points): 26 s on 4 vCPUs (AMD EPYC).", "Together these used 8.6 vCPU-minutes."]}}